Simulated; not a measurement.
{"formula": "La2Rh3Si5", "space_group": "Ibam", "property": "pair of antisites", "of": {"defect": "Rh and Si on each other's sites", "charge": 0}, "method": {"name": "r²SCAN supercell, relaxed in a fixed cell", "program": "dft", "known_error": "It wasn't checked against measurement; in our tests larger cells changed it by up to 0.52 eV, and may change it by more where the two atoms aren't neighbours or leave their sites."}, "notes": ["Two nearby atoms of unlike elements, from among La, Rh and Si, were exchanged in a supercell of 60 atoms that repeats every 10.0 Å, and all atoms were relaxed in the fixed cell.", "An element's sites are numbered in the order in which the structure lists them."], "values": {"energy_to_exchange_two_nearby_atoms_eV": 0.9}, "structure": {"cell": {"a": 10.027, "b": 11.903, "c": 5.866}, "sites": [["La", "8j", 0.2327, 0.3697, 0], ["Rh", "4a", 0, 0, 0.25], ["Rh", "8j", 0.1101, 0.6384, 0], ["Si", "4b", 0.5, 0, 0.25], ["Si", "8g", 0, 0.2261, 0.25], ["Si", "8j", 0.1492, 0.1075, 0]], "relaxed_in": "r²SCAN", "starting_structure": "a calculated one from the Materials Project"}, "ground_state": {"method": "r²SCAN", "program": "dft", "energy_above_hull_meV_per_atom": 0, "magnetic_order": "none"}, "notes_on_the_results": {"notes": ["The cheapest pair that stays exchanged is Rh2–Si2 (2.44 Å), whose exchange takes 0.90 eV.", "The mean distance to the atoms that were nearest to each site goes from 2.45 to 2.50 Å with Si on Rh2's site (4 Si and 1 Rh, which end at 2.38 to 2.63 Å) and from 2.53 to 2.59 Å with Rh on Si2's site (2 Rh and 3 Si, which end at 2.38 to 2.84 Å).", "A learned potential (PET-OMat) gave DFT its first guesses, and found no other low minimum by pushing the atoms around this pair, leaving aside any in which it goes back. Also relaxed: Rh2–Si3 (2.44 Å), 0.83 eV higher; La–Si2 (5.28 Å), 4.34 eV higher; La–Si2 (5.23 Å), 4.40 eV higher; La–Si1 (5.22 Å), 4.97 eV higher; La–Si2 (5.27 Å), 5.11 eV higher; La–Si1 (5.36 Å), 5.14 eV higher. Part of that comparison is only on the relaxation's coarser k-points. La–Rh2 (3.18 Å), La–Si1 (3.16 Å), La–Rh2 (3.44 Å), La–Rh2 (3.17 Å), La–Si2 (3.24 Å) and La–Si2 (3.26 Å) don't count, since on relaxing one of the two atoms goes back to its own site. Further pairs were relaxed only with that potential, which puts Rh1–Si2 (2.69 Å), Rh1–Si3 (2.45 Å), Rh2–Si1 (2.47 Å) and 7 more higher, though it can misrank them."]}, "run_times": {"this_property": ["The learned potential PET-OMat, relaxations of a supercell with an antisite pair, 2 runs (60 atoms): 65 s (17 defect positions) and 83 s (6 defect positions) on 16 vCPUs (AMD EPYC).", "r²SCAN relaxation in a fixed cell, 17 runs (60 atoms, 16 k-points): from 49 s (4 steps) to 2.7 min (20 steps) on 16 vCPUs (AMD EPYC), summing to 25 min.", "r²SCAN single point, 34 runs: from 20 s (20 atoms, 432 k-points) to 5.7 min (60 atoms, 144 k-points) on 16 vCPUs (AMD EPYC), summing to 49 min.", "r²SCAN single point (20 atoms, 48 k-points): 14 s on 4 vCPUs (AMD EPYC).", "Together these used 20 vCPU-hours.", "Its runs, timed or not, include those on the perfect crystal."]}}